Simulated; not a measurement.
{"series": "Ions by the loss of OMe from Ti(C5Me5)(OMe)ₙ, in the gas", "what_changes": "the number of OMe ligands, n", "about": "These values are gathered from the members' own records, and the series may have further members that aren't given here. A pair of members is compared in the methods that have both. The methods disagree on it if two put it in opposite orders, each by more than any stated margin, and it's otherwise too close to tell if one is within that margin. Signs are counted likewise. A percentage is null where the mean size is within the margin. Agreement between methods doesn't show that they're right.", "quantities": [{"quantity": "the threshold at 0 K of dissociative attachment, with the electron on what is lost, in eV", "methods_and_checks": ["A threshold is the least energy that an electron has to bring for the parts at rest, with no barrier or resonance calculated, and a negative one means that the step gives out energy. Single points in PySCF, in a triple-zeta basis with diffuse functions (quadruple zeta for CCSD(T)), on ωB97X-D3(BJ) structures, with a shared spin–orbit shift and, unless the value is vertical, zero-point energy. A member may never have been made. Each ion has the lowest form that any start reached. Other isomers weren't searched for, and may lie lower. Thresholds of attachment aren't checked against measurements."], "members": [{"member": "e⁻ + Ti(C5Me5)(OMe) → Ti(C5Me5) + OCH3⁻", "note": "The doublet of Ti(C5Me5) lies too close to its quartet to be sure of its spin.", "ωB97M-V": 3.52, "PBE0-D3(BJ)": 3.45, "r²SCAN-D4": 3.49, "B2GP-PLYP-D3(BJ)": 3.6}, {"member": "e⁻ + Ti(C5Me5)(OMe)2 → Ti(C5Me5)(OMe) + OCH3⁻", "ωB97M-V": 2.99, "PBE0-D3(BJ)": 2.95, "r²SCAN-D4": 3.06, "B2GP-PLYP-D3(BJ)": 3.08}, {"member": "e⁻ + Ti(C5Me5)(OMe)3 → Ti(C5Me5)(OMe)2 + OCH3⁻", "ωB97M-V": 2.04, "PBE0-D3(BJ)": 2.08, "r²SCAN-D4": 2.34, "B2GP-PLYP-D3(BJ)": 2.4}], "agreement": {"margin": 0.05, "all methods": {"on_each_member's_sign": {"agree": 3, "disagree": 0}, "on_each_pair's_order": {"agree": 3, "disagree": 0}}, "PBE0-D3(BJ) against ωB97M-V": {"on_each_member's_sign": {"agree": 3, "disagree": 0}, "on_each_pair's_order": {"agree": 3, "disagree": 0}, "mean_difference": -0.0233, "mean_absolute_difference_as_percent_of_the_mean_size": 1.8, "mean_absolute_difference_in_changes_between_members_as_percent_of_their_mean_size": 7.4}, "r²SCAN-D4 against ωB97M-V": {"on_each_member's_sign": {"agree": 3, "disagree": 0}, "on_each_pair's_order": {"agree": 3, "disagree": 0}, "mean_difference": 0.113, "mean_absolute_difference_as_percent_of_the_mean_size": 4.7, "mean_absolute_difference_in_changes_between_members_as_percent_of_their_mean_size": 22.3}, "B2GP-PLYP-D3(BJ) against ωB97M-V": {"on_each_member's_sign": {"agree": 3, "disagree": 0}, "on_each_pair's_order": {"agree": 3, "disagree": 0}, "mean_difference": 0.177, "mean_absolute_difference_as_percent_of_the_mean_size": 6.2, "mean_absolute_difference_in_changes_between_members_as_percent_of_their_mean_size": 18.9}}}, {"quantity": "the threshold at 0 K of dissociative ionisation, in eV", "methods_and_checks": ["A threshold is the least energy that an electron has to bring for the parts at rest, with no barrier or resonance calculated, and a negative one means that the step gives out energy. Single points in PySCF, in a triple-zeta basis with diffuse functions (quadruple zeta for CCSD(T)), on ωB97X-D3(BJ) structures, with a shared spin–orbit shift and, unless the value is vertical, zero-point energy. A member may never have been made. Each ion has the lowest form that any start reached. Other isomers weren't searched for, and may lie lower. The check that follows covers only the members that are marked as within it. On 16 measured thresholds of dissociative ionisation (of halomethanes, three hydrides and three carbonyls), ωB97M-V is off by a mean of 0.25 eV (2.1%), which passes the limit of 3% that was set beforehand, as do its trends."], "members": [{"member": "e⁻ + Ti(C5Me5)(OMe) → Ti(C5Me5)⁺ + OCH3 + 2 e⁻", "ωB97M-V": 10.05, "PBE0-D3(BJ)": 9.93, "r²SCAN-D4": 9.99, "B2GP-PLYP-D3(BJ)": 10.27}, {"member": "e⁻ + Ti(C5Me5)(OMe)2 → Ti(C5Me5)(OMe)⁺ + OCH3 + 2 e⁻", "ωB97M-V": 9.93, "PBE0-D3(BJ)": 9.76, "r²SCAN-D4": 9.93, "B2GP-PLYP-D3(BJ)": 10.0}, {"member": "e⁻ + Ti(C5Me5)(OMe)3 → Ti(C5Me5)(OMe)2⁺ + OCH3 + 2 e⁻", "ωB97M-V": 9.53, "PBE0-D3(BJ)": 9.31, "r²SCAN-D4": 9.44, "B2GP-PLYP-D3(BJ)": 9.52}], "agreement": {"margin": 0.05, "all methods": {"on_each_member's_sign": {"agree": 3, "disagree": 0}, "on_each_pair's_order": {"agree": 3, "disagree": 0}}, "PBE0-D3(BJ) against ωB97M-V": {"on_each_member's_sign": {"agree": 3, "disagree": 0}, "on_each_pair's_order": {"agree": 3, "disagree": 0}, "mean_difference": -0.17, "mean_absolute_difference_as_percent_of_the_mean_size": 1.7, "mean_absolute_difference_in_changes_between_members_as_percent_of_their_mean_size": 19.2}, "r²SCAN-D4 against ωB97M-V": {"on_each_member's_sign": {"agree": 3, "disagree": 0}, "on_each_pair's_order": {"agree": 3, "disagree": 0}, "mean_difference": -0.05, "mean_absolute_difference_as_percent_of_the_mean_size": 0.5, "mean_absolute_difference_in_changes_between_members_as_percent_of_their_mean_size": 17.3}, "B2GP-PLYP-D3(BJ) against ωB97M-V": {"on_each_member's_sign": {"agree": 3, "disagree": 0}, "on_each_pair's_order": {"agree": 3, "disagree": 0}, "mean_difference": 0.0933, "mean_absolute_difference_as_percent_of_the_mean_size": 1.0, "mean_absolute_difference_in_changes_between_members_as_percent_of_their_mean_size": 44.2}}}, {"quantity": "the threshold at 0 K of dissociative attachment, with the electron on what remains, in eV", "methods_and_checks": ["A threshold is the least energy that an electron has to bring for the parts at rest, with no barrier or resonance calculated, and a negative one means that the step gives out energy. Single points in PySCF, in a triple-zeta basis with diffuse functions (quadruple zeta for CCSD(T)), on ωB97X-D3(BJ) structures, with a shared spin–orbit shift and, unless the value is vertical, zero-point energy. A member may never have been made. Each ion has the lowest form that any start reached. Other isomers weren't searched for, and may lie lower. Thresholds of attachment aren't checked against measurements."], "members": [{"member": "e⁻ + Ti(C5Me5)(OMe) → Ti(C5Me5)⁻ + OCH3", "note": "The methods disagree on the spin of Ti(C5Me5)⁻: the quintet is lower in r²SCAN-D4, by up to 0.09 eV. The relaxed Ti(C5Me5)⁻ is taken as the triplet in every method.", "ωB97M-V": 4.42, "PBE0-D3(BJ)": 4.48, "r²SCAN-D4": 4.56, "B2GP-PLYP-D3(BJ)": 4.65}, {"member": "e⁻ + Ti(C5Me5)(OMe)2 → Ti(C5Me5)(OMe)⁻ + OCH3", "note": "The methods disagree on the spin of Ti(C5Me5)(OMe)⁻: the quartet is lower in PBE0-D3(BJ) and r²SCAN-D4, by up to 0.07 eV. The relaxed Ti(C5Me5)(OMe)⁻ is taken as the doublet in every method. In the reference determinant of B2GP-PLYP-D3(BJ), Ti(C5Me5)(OMe)⁻ is a mixture of spins (⟨S²⟩ is 1.65, against 0.75 for a pure doublet), which makes B2GP-PLYP-D3(BJ) less sure. Its own record has more doubts.", "ωB97M-V": 4.32, "PBE0-D3(BJ)": 4.25, "r²SCAN-D4": 4.31, "B2GP-PLYP-D3(BJ)": 4.66}, {"member": "e⁻ + Ti(C5Me5)(OMe)3 → Ti(C5Me5)(OMe)2⁻ + OCH3", "note": "The methods disagree on the spin of Ti(C5Me5)(OMe)2⁻: the triplet is lower in PBE0-D3(BJ), by up to 0.03 eV. The relaxed Ti(C5Me5)(OMe)2⁻ is taken as the singlet in every method.", "ωB97M-V": 3.55, "PBE0-D3(BJ)": 3.62, "r²SCAN-D4": 3.77, "B2GP-PLYP-D3(BJ)": 4.0}], "agreement": {"margin": 0.05, "all methods": {"on_each_member's_sign": {"agree": 3, "disagree": 0}, "on_each_pair's_order": {"agree": 2, "disagree": 0, "too_close_to_tell": 1}}, "PBE0-D3(BJ) against ωB97M-V": {"on_each_member's_sign": {"agree": 3, "disagree": 0}, "on_each_pair's_order": {"agree": 3, "disagree": 0}, "mean_difference": 0.02, "mean_absolute_difference_as_percent_of_the_mean_size": 1.6, "mean_absolute_difference_in_changes_between_members_as_percent_of_their_mean_size": 16.1}, "r²SCAN-D4 against ωB97M-V": {"on_each_member's_sign": {"agree": 3, "disagree": 0}, "on_each_pair's_order": {"agree": 3, "disagree": 0}, "mean_difference": 0.117, "mean_absolute_difference_as_percent_of_the_mean_size": 3.0, "mean_absolute_difference_in_changes_between_members_as_percent_of_their_mean_size": 26.4}, "B2GP-PLYP-D3(BJ) against ωB97M-V": {"on_each_member's_sign": {"agree": 3, "disagree": 0}, "on_each_pair's_order": {"agree": 2, "disagree": 0, "too_close_to_tell": 1}, "mean_difference": 0.34, "mean_absolute_difference_as_percent_of_the_mean_size": 8.3, "mean_absolute_difference_in_changes_between_members_as_percent_of_their_mean_size": 25.3}}}]}